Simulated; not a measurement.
{"formula": "GaAlN2", "space_group": "Pmc2_1", "property": "effective masses", "method": {"name": "r²SCAN without spin–orbit coupling or phonons, as the bare bands' conductivity masses, averaged over each edge's carriers at 300 K", "program": "The DFT code and BoltzTraP2 26.3.1", "known_error": "In our tests against HSE06 with spin–orbit coupling, r²SCAN's mean masses were 8% off for the electrons of 12 semiconductors and 13% off for the holes of nine, which were mostly too light."}, "notes": ["A carrier's mass is the harmonic mean over directions.", "The distance to the next band is the least at one k-point, among the states within 0.1 eV of the edge.", "The remaining notes are on the crystal's structure and ground state.", "The gap in r²SCAN is typically 20 to 30% too narrow, by our tests."], "structure": {"cell": {"a": 3.145, "b": 5.438, "c": 5.093}, "sites": [["Ga", "2a", 0, 0.1683, 0], ["Al", "2b", 0.5, 0.3342, 0.4995], ["N", "2a", 0, 0.1734, 0.385], ["N", "2b", 0.5, 0.3404, 0.8712]], "relaxed_in": "r²SCAN", "starting_structure": "an ordered model of a disordered alloy, made by putting other elements into a structure from the Materials Project or the Crystallography Open Database and relaxing it with the learned potential PET-OMat"}, "values": {"electron_mass_mₑ": 0.26, "electron_masses_by_direction_mₑ": {"along c": 0.26, "along a": 0.26, "along b": 0.28}, "electron_density_of_states_mass_mₑ": 0.26, "effective_density_of_conduction_states_at_300_K_per_cm3": 3.3e+18, "conduction_bottom_at": "Γ", "distance_to_the_next_conduction_band_eV": 2.08, "hole_mass_mₑ": 1.8, "hole_masses_by_direction_mₑ": {"along c": 1.3, "along a": 1.8, "along b": 2.7}, "hole_density_of_states_mass_mₑ": 2.8, "effective_density_of_valence_states_at_300_K_per_cm3": 1.2e+20, "valence_top_at": "Γ", "distance_to_the_next_valence_band_eV": 0.0}, "ground_state": {"method": "r²SCAN", "program": "dft", "energy_above_hull_meV_per_atom": 3, "magnetic_order": "none"}, "run_times": {"this_property": ["r²SCAN single point with band energies, 6 runs (8 atoms, 108 k-points): from 6 s (bands at 1 k-point) to 12 s (bands at 320 k-points) on 4 vCPUs (AMD EPYC), summing to 61 s.", "BoltzTraP2, band interpolation and Boltzmann transport (8 atoms, 5 bands, 561 irreducible k-points): 9 s on 4 vCPUs (AMD EPYC).", "Together these used 4.7 vCPU-minutes."]}}